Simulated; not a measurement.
{"formula": "ZrNiBi", "space_group": "F-43m", "property": "dilute substitutional solute", "of": {"solute": "Te"}, "method": {"name": "r²SCAN supercell, relaxed in a fixed cell and corrected for its strain", "program": "dft", "known_error": "In pure non-magnetic metals, plain r²SCAN missed 22 measured heats of solution by 0.13 eV on average and up to 0.5, 32 changes of volume by 0.6 Å³ and up to 3.8, with transition metals' the worst, and 18 bindings with a vacancy by 0.07 eV and up to 0.2, and all three heats at saturation were 0.3 to 0.7 eV too high; no compound was checked."}, "notes": ["One atom of Te took the place of one of Bi or Zr or Ni in a supercell of 48 atoms that repeats every 10.8 Å, and the atoms were relaxed in the fixed cell. Each of three unlike sites was calculated.", "The values leave out spin–orbit coupling.", "The remaining notes are on the crystal's structure and ground state.", "A real form can lie above another if it is made at high pressure or temperature. DFT can also misrank two forms, as r²SCAN puts rutile above anatase, and hcp Co above bcc."], "values": {"replaces": "Bi", "heat_of_solution_from_its_element_eV": -0.81, "chemical_potential_of_the_replaced_atom_for_that_heat_from_its_element_eV": -0.38, "heat_of_solution_at_saturation_eV": 0.67, "change_of_volume_Å3_per_solute_atom": 3.9}, "structure": {"cell": {"a": 6.24}, "sites": [["Zr", "4a", 0, 0, 0], ["Ni", "4c", 0.25, 0.25, 0.25], ["Bi", "4b", 0.5, 0.5, 0.5]], "relaxed_in": "r²SCAN", "starting_structure": "a calculated one from the Materials Project"}, "ground_state": {"method": "r²SCAN", "program": "dft", "energy_above_hull_meV_per_atom": 88, "magnetic_order": "none"}, "notes_on_the_results": {"notes": ["Its heat of solution on Bi is −0.81 eV, counted from trigonal Te (space group P3_121), so dissolving it gives off heat. By these energies the host lies above a mixture of other phases, and so can't grow in equilibrium. The conditions that those would set stand in for its growth, with a chemical potential, counted from the element at 0 K, of −0.38 eV for Bi. The heat would be 0.80 eV on Zr and 2.82 eV on Ni. At saturation the heat on Bi is 0.67 eV, with chemical potentials, counted from the elements at 0 K, of −1.47 eV for Te and −0.38 eV for Bi, in equilibrium with solid ZrNi₃ from the Materials Project, solid Zr₅NiBi₃ (structure by analogy), solid Zr₃Ni₄Bi₄ from OQMD and solid ZrTe from the Materials Project. That heat depends on how stable solid Zr₅NiBi₃ and solid Zr₃Ni₄Bi₄ really are, for which only a predicted structure was used. The higher the heat at saturation, the less dissolves. The host lies 88 meV per atom above its competing phases of other formulas, and is taken as level with them for the chemical potentials, which is a convention: setting them by the host and some of those phases could move a heat by many times that much.", "With the Te on Bi, relaxing moves the nearest atoms: 4 Ni by 0.23 to 0.37 Å outwards; 6 Zr by between 0.80 Å inwards and 0.29 Å outwards. The Te ends 0.55 Å off the site, and as nearest neighbours has 2 Ni at 2.64 Å and 6 Zr at 2.85 to 2.88 Å. By the cell's stress and the host's bulk modulus, each atom of Te would swell the crystal by 3.9 Å³, or 19% of a mean atom's volume. This state has no moments, and no run started with one on the solute.", "On Zr the Te would change the volume by +18.3 Å³, ends 1.36 Å off the site, and has 3 Ni at 2.64 to 2.68 Å, 3 Zr at 3.06 to 3.12 Å and 3 Bi at 3.07 to 3.12 Å. On Ni it would change the volume by +35.4 Å³, ends 1.02 Å off the site, and has 4 Zr at 2.72 to 2.85 Å and 1 Bi at 2.90 Å.", "No site between the atoms was calculated. Each cell was relaxed again after the Te had been pushed 0.3 Å off its place, so that no symmetry could hold it. That lowered the cell's energy by 0.18 eV for the lone Te on Bi, 1.19 eV for the lone Te on Zr and 0.45 eV for the lone Te on Ni, and the results above are for those forms. A lower form may still have been missed. Zero-point motion and the entropy of vibrations are left out.", "The remaining notes are on the crystal's structure and ground state.", "Another structure of this formula, one from Alexandria in space group Pmma, lies 43 meV per atom below the crystal."]}, "run_times": {"this_property": ["Choice of a supercell: 3 s on 16 vCPUs (AMD EPYC).", "r²SCAN single point, 3 runs (3 atoms, 3,456 k-points): 13 to 17 s each on 4 vCPUs (Intel Xeon), summing to 46 s.", "r²SCAN single point, 12 runs (48 atoms): from 23 s (3×3×3 k-mesh, spin-polarised) to 12 min (6×6×6 k-mesh) on 16 vCPUs, summing to 41 min.", "r²SCAN relaxation in a fixed cell, 14 runs (48 atoms, 3×3×3 k-mesh): from 15 s (4 steps) to 5.6 min (spin-polarised, 11 steps) on 16 vCPUs, summing to 24 min.", "Together these used 17 vCPU-hours.", "Its runs, timed or not, include those on the perfect crystal, but not any shared ones behind its elements' energies and its competing phases."]}}